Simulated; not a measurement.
{"formula": "Mn3Si", "space_group": "Fm-3m", "property": "relaxed structure and ground state", "method": {"name": "HSEsol", "program": "dft", "in_general": "The crystal is relaxed with density functional theory in a plane-wave PAW code, using HSEsol, a hybrid of PBEsol with a quarter of exact exchange at short range, with spin. DFT starts from a learned potential's guess (PET-MAD or PET-OMat) where that lies near the starting structure, and from the starting structure too where the guess goes far. A few collinear magnetic orders are tried wherever a moment survives, and the relaxation keeps the starting symmetry unless such an order lowers it. All this is at 0 K, for perfectly ordered crystals, without zero-point energy, spin–orbit coupling, a Hubbard U or long-range dispersion forces. Here r²SCAN relaxes each crystal first and searches its magnetic orders. HSEsol then relaxes it again on a coarser k-mesh, and its energy is corrected to the usual mesh by the change that r²SCAN shows between the two. In HSE06, where we tested it, that leaves an error of about 2 meV per atom in an insulator, and up to 20 in a metal. Where both functionals give a crystal no moments and a gap of over 0.15 eV, and r²SCAN shows that the coarser mesh displaces its structure, that is corrected in the same way.", "caveats": ["HSEsol keeps HSE06's screening length, which HSE06's authors chose partly by its agreement with 13 solids' measured band gaps."]}, "notes": ["HSEsol began from r²SCAN's result, and ran on a coarser k-mesh. Its energy is corrected to the usual mesh by the change that r²SCAN shows between the two, which in a metal leaves it uncertain by 5 to 20 meV per atom."], "caution": "Some of these results are doubtful; see the notes after them.", "values": {"volume_Å3_per_atom": 14.11, "density_g_per_cm3": 5.68, "formation_energy_eV_per_atom": -0.082, "band_gap_eV": 0.0, "magnetic_order": "ferrimagnetic", "net_spin_moment_μB_per_formula_unit": 3.44, "largest_atomic_spin_moment_μB": 4.08}, "structure": {"cell": {"a": 6.089}, "sites": [["Mn", "4a", 0, 0, 0], ["Mn", "8c", 0.25, 0.25, 0.25], ["Si", "4b", 0.5, 0.5, 0.5]], "relaxed_in": "HSEsol", "starting_structure": "a measured one from the Crystallography Open Database", "before_relaxation": {"space_group": "Fm-3m", "cell": {"a": 5.722}, "sites": [["Mn", "4a", 0, 0, 0], ["Mn", "8c", 0.25, 0.25, 0.25], ["Si", "4b", 0.5, 0.5, 0.5]]}}, "measured": ["Measured at an unlisted temperature: a = 5.722 Å (Acta Chemica Scandinavica, 1960; COD 9015794). The relaxed volume is 20.5% larger."], "notes_on_the_results": {"notes": ["Relaxed Mn₃Si: space group Fm-3m, 4 atoms in the primitive cell, 14.11 Å³ per atom, 5.68 g/cm³", "Neighbours: Mn1 has 8 Mn at 2.64 Å and 6 Si at 3.04 Å. Mn2 has 4 Si at 2.64 Å and 10 Mn (4 at 2.64 and 6 at 3.04 Å). Si has 14 Mn (8 at 2.64 and 6 at 3.04 Å).", "Formation energy: −0.082 eV per atom, from antiferromagnetic δ-Mn (space group Im-3m, not its usual form) and Si (space group Fd-3m).", "Magnetism: ferrimagnetic, with a net moment of 3.44 μB per formula unit (μ₀M = 0.711 T). Spins are opposed in all of the Mn1–Mn2 pairs at 2.64 Å and in none of the Mn2–Mn2 pairs at 3.04 Å. The moments within atomic spheres, whose radii are about 0.4 of each atom's shortest bond and so grow with it, are Mn1 −4.08, Mn2 3.83, Si −0.11 μB. This order is the lowest that a search in r²SCAN found from 13 collinear starts. In r²SCAN itself, the best order with opposed spins lies 124 meV per Mn below parallel spins.", "The d or f electrons can settle in several states. Started with a U on them, they end 120 meV per atom lower than from the usual start, before HSEsol moves any atom, and that state is given. The U itself isn't in the result. In a magnetic alloy or element, HSEsol has several states of the d orbitals, and one of lower symmetry may lie below this one. In our tests in HSE06 one did in four of eight such metals, by 0.04 to 0.21 eV per atom.", "r²SCAN had relaxed the crystal to 11.24 Å³ per atom.", "Band gap (HSEsol): none, so it is a metal."], "on_the_method": {"caveats": ["The U itself isn't in the result. In a magnetic alloy or element, HSEsol has several states of the d orbitals, and one of lower symmetry may lie below this one. In our tests in HSE06 one did in four of eight such metals, by 0.04 to 0.21 eV per atom."]}}, "run_times": {"this_calculation": ["r²SCAN single point, 17 runs: from 3 s (4 atoms, 1,024 k-points, spin-polarised, light settings) to 43 s (8 atoms, 432 k-points, spin-polarised, light settings) on 4 vCPUs, summing to 4.5 min.", "r²SCAN relaxation, 4 runs (4 atoms, spin-polarised): from 7 s (1,024 k-points, 6 steps) to 19 s (1,024 k-points, 5 steps) on 4 vCPUs, summing to 56 s.", "r²SCAN relaxation, 6 runs (spin-polarised): from 4 s (4 atoms, 17×17×17 k-mesh, 2 steps) to 21 s (8 atoms, 500 k-points, 12 steps) on 16 vCPUs (AMD EPYC), summing to 51 s.", "r²SCAN single point, 2 runs (spin-polarised, light settings): 55 s (4 atoms, 9×9×9 k-mesh) and 97 s (8 atoms, 512 k-points) on 4 vCPUs.", "HSEsol single point, 4 runs (4 atoms, 8×8×8 k-mesh, spin-polarised): 23 to 48 s each on 16 vCPUs (AMD EPYC), summing to 2.1 min.", "HSEsol relaxation, 2 runs (4 atoms, spin-polarised): 37 s (7×7×7 k-mesh, 2 steps) and 2.3 min (8×8×8 k-mesh, 6 steps) on 16 vCPUs (AMD EPYC).", "Together these used 2.1 vCPU-hours."]}}